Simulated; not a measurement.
{"formula": "Sc2Te3", "space_group": "Fdd2", "property": "band gap", "method": {"name": "HSE06, without phonons or spin–orbit coupling, but for the values that name the coupling", "program": "dft", "known_error": "In our tests on 27 semiconductors to which it gave under 1 eV, HSE06 missed the measured gap by 0.2 eV on average."}, "notes": ["The change that spin–orbit coupling makes to the gap is from HSE06 made self-consistent with it.", "In our tests on 16 gaps under 4 eV, HSE06 with the coupling was 0.2 eV narrower than measured on average, and it can be 1 eV narrower in an ionic crystal."], "structure": {"cell": {"a": 11.969, "b": 12.85, "c": 7.962}, "sites": [["Sc", "16b", 0.0473, 0.1323, 0], ["Te", "8a", 0, 0, 0.6984], ["Te", "16b", 0.0773, 0.1983, 0.351]], "relaxed_in": "r²SCAN+rVV10", "starting_structure": "a calculated one from the Alexandria database"}, "values": {"band_gap_eV": 0.97, "gap_type": "direct", "valence_top_at": "Γ", "conduction_bottom_at": "Γ", "least_direct_gap_eV": 0.97, "band_gap_with_spin_orbit_eV": 0.72, "gap_type_with_spin_orbit": "indirect, but nearly direct", "least_direct_gap_with_spin_orbit_eV": 0.73}, "ground_state": {"method": "r²SCAN+rVV10", "program": "dft", "energy_above_hull_meV_per_atom": 96, "band_gap_eV": 0.59, "band_gap_with_spin_orbit_eV": 0.37, "magnetic_order": "none"}, "notes_on_the_results": {"notes": ["The remaining notes are on the crystal's structure and ground state.", "The crystal lies 96 meV per atom above another structure of this formula, a measured one (COD 9008008) in space group Fddd."]}, "run_times": {"this_property": ["HSE06 single point with band energies, 2 runs (10 atoms): 17 s (3×3×3 k-mesh, bands at 3 k-points) and 42 s (45 k-points, bands at 5 k-points) on 16 vCPUs.", "HSE06+SOC single point with band energies (10 atoms, 3×3×3 k-mesh, bands at 3 k-points): 5.2 min on 32 vCPUs (Intel Xeon).", "Together these used 3.0 vCPU-hours."]}}